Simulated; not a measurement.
{"formula": "ScSe", "space_group": "Cmcm", "property": "one free layer's structure and bands, and the energy to peel it off the crystal", "method": {"name": "r²SCAN+rVV10", "program": "dft", "known_error": "In our tests its exfoliation energies lay within the wide scatter of measurements for three crystals and 35% under the one measurement for a fourth, and of gapless layers only graphene has been compared, whose work function it put 0.3 eV too low."}, "notes": ["The layer's values leave out spin–orbit coupling.", "The shortest contact between the crystal's layers is Se–Se.", "The layer was relaxed with about 14 Å of vacuum between its images, keeping its symmetry, and wasn't tested for distortions or unstable vibrations. Its cell is converged to about 0.3% by its stress, with any steps made between relaxations in fixed cells.", "The space group and the ground state are the bulk crystal's, as are the sizes of the errors in the later notes, though their warnings about the method hold for the layer too."], "caution": "Some of these results are doubtful; see the notes after them.", "structure": {"free_layer": {"layer_group_in_its_standard_setting": "p4/nmm", "cell": {"a": 3.687, "b": 3.687, "gamma": 90.0}, "columns": ["element", "x", "y", "height_Å"], "atoms": [["Sc", 0.5, 0.5, -1.031], ["Sc", 0.0, 0.0, 1.031], ["Se", 0.0, 0.0, -1.705], ["Se", 0.5, 0.5, 1.705]], "relaxed_in": "r²SCAN+rVV10"}, "bulk_crystal": {"cell": {"a": 3.702, "b": 13.07, "c": 3.707}, "sites": [["Sc", "4c", 0, 0.1692, 0.25], ["Se", "4c", 0, 0.3773, 0.25]], "relaxed_in": "r²SCAN+rVV10", "starting_structure": "a calculated one from the Alexandria database"}}, "values": {"exfoliation_energy_meV_per_Å2": 21.5, "exfoliation_energy_meV_per_atom": 74, "exfoliation_energy_from_a_better_stacking_meV_per_Å2": 42.8, "layer_band_gap_eV": 0.0, "layer_states_at_fermi_level_per_eV_per_atom": 0.47, "layer_work_function_eV": 3.56, "layer_magnetic_order": "none", "layer_thickness_between_outermost_nuclei_Å": 3.41, "layer_strain_when_freed_percent": {"least": -0.5, "greatest": -0.4}, "layer_spacing_in_the_crystal_Å": 6.54, "shortest_contact_between_layers_Å": 3.71}, "ground_state": {"method": "r²SCAN+rVV10", "program": "dft", "energy_above_hull_meV_per_atom": 140, "magnetic_order": "none"}, "notes_on_the_results": {"notes": ["By an estimate from runs of rigid layers, the crystal would gain 21.3 meV/Å² by sliding its layers to another stacking.", "The remaining notes are on the crystal's structure and ground state.", "The crystal lies 140 meV per atom above another structure of this formula, one built by analogy with a form of ScTe, in space group P6_3/mmc.", "Another structure of this formula, a measured one (COD 1537916) in space group Fm-3m, lies 107 meV per atom below the crystal."]}, "run_times": {"this_property": ["r²SCAN+rVV10 single point, 15 runs (4 atoms, 2,250 k-points): 12 to 31 s each on 16 vCPUs (Intel Xeon), summing to 5.7 min.", "r²SCAN+rVV10 single point, 6 runs (4 atoms): from 10 s (225 k-points, cell with vacuum) to 42 s (2,250 k-points) on 4 vCPUs (Intel Xeon), summing to 2.5 min.", "r²SCAN+rVV10 relaxation in a fixed cell, 3 runs (4 atoms, 225 k-points, cell with vacuum): from 13 s (4 steps) to 17 s (3 steps) on 4 vCPUs (Intel Xeon), summing to 46 s.", "r²SCAN+rVV10 single point with band energies (4 atoms, 225 k-points, bands at 124 k-points, cell with vacuum): 20 s on 4 vCPUs (Intel Xeon).", "Together these used 1.7 vCPU-hours."]}}